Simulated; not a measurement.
{"reaction": "Ni(triaz)2 → Ni(triaz) + triaz", "what": "Loss of triaz from bis(1,3-diisopropyltriazenido)nickel as a radical, in the gas", "ligands": {"triaz": "1,3-diisopropyltriazenido"}, "about": "Each species is calculated as one uncharged molecule in vacuum, in its lowest form found, whatever its form in a real solid, liquid or vapour. Molecules are chosen to fill series, and some have never been made.", "series": ["Loss of triaz from M(triaz)2 as a radical, in the gas", "Loss of X from NiX2 as a radical, in the gas"], "method": {"program": "The DFT code, in Gaussian basis sets, with all electrons and scalar relativity (X2C).", "structures": "Shapes, conformers and spins were searched with the learned potential OrbMol-v2. The lowest few of each spin were then relaxed in PBE0-D3(BJ), which also gave the harmonic vibrations. That used x2c-TZVPPall on C and H, and the energies' basis on other atoms.", "energies": "Single points on those structures, each with a search for lower electronic states, in x2c-TZVPPall (quadruple zeta from K on) with added diffuse functions, and with no counterpoise correction. Open shells are unrestricted, and so is a singlet where that lowers it. Each species has the spin that is lowest in ωB97M-V, which is the main method. ωB97M(2) is a double hybrid. Its second-order term can fail badly for a partly filled d shell, above all in the first row.", "thermal_terms": "An ideal gas at 1 bar, of rigid rotors with PBE0-D3(BJ)'s unscaled harmonic vibrations. The entropy of modes under about 100 cm⁻¹ is damped by Grimme's formula. Only one conformer counts, so entropies and free energies of floppy molecules are rough. All the methods share these terms, and the spin–orbit shift.", "charges_and_bond_orders": "Intrinsic charges and spin populations come from the DFT code's own form of intrinsic atomic orbitals, and bond orders are Wiberg–Mayer indices in similar orbitals.", "spin_orbit_coupling": "Only degenerate radicals' first-order lowering is counted, from their PBE0 orbitals, or for a free atom from the DFT code's built-in PBE atom."}, "check_against_measurements": "This reaction counts as unchecked, as the check had too few cases like it. On 30 measured transition metals' bond enthalpies (nearly all to F, Cl or methyl, and none of them to Zr or Hf), ωB97M-V is off by a mean of 18 kJ/mol (4.8%), and passes the marks that were set beforehand.", "check_of_the_search": "Of 139 random reactions that were searched again, with 2.5 times the effort and other random starts, 0 of 263 species and 2 of 32 saddles came out over 4 kJ/mol lower. The largest fall in a barrier was 41 kJ/mol (13%). The reaction enthalpies moved by a mean of 0.1 kJ/mol (0.04%). That leaves out 1 whose repeat hadn't ended.", "doubts": ["Some of these results are doubtful; see the notes after them."], "products_less_reactants": {"enthalpy_at_298_K_kJ_per_mol": {"ωB97M-V": 331.9, "PBE0-D3(BJ)": 313.8, "r²SCAN-D4": 338.4, "ωB97M(2)": 371.4}, "agreement": "The 4 values agree on its sign. They span 58 kJ/mol, or 17% of ωB97M-V's.", "its_parts_kJ_per_mol": {"ωB97M-V electronic energy": 343.0, "spin–orbit shift": 0.0, "PBE0-D3(BJ) zero-point energy": -13.3, "heating to 298 K": 2.3}, "PBE0-D3(BJ)_entropy_at_298_K_J_per_mol_K": 237, "ωB97M-V_Gibbs_energy_at_1_bar_kJ_per_mol": {"298 K": 261, "500 K": 212, "700 K": 163}, "D3(BJ)_dispersion's_part_of_PBE0's_value_kJ_per_mol": 31.0}, "the_broken_bond_in_PBE0-D3(BJ)": {"ligand": "triaz", "binds": "by 2 of its 2 possible donor atoms", "distances_Å": {"Ni–N": [1.892, 1.924]}, "sum_of_those_bonds'_orders": 0.88, "ligand's_intrinsic_charge_e": -0.42, "ligand's_Bader_charge_e": -0.49, "electronic_energy_to_part_the_unrelaxed_fragments_kJ_per_mol": 384, "their_relaxation_afterwards_kJ_per_mol": {"the rest": -20, "the ligand": -39}}, "ceilings_on_the_rate": {"method": "A rough ceiling, as no path was searched: the equilibrium constant, times the rate at which the two products would rejoin if every collision of hard spheres 5 Å across did so, and at most kT/h. A barrier to rejoining, a change of spin or the need to line up makes the real rate lower, perhaps by powers of ten. It's the forward rate alone, in the high-pressure limit, so a small molecule at a reactor's pressure can be far slower, and a surface far faster. The rates aren't checked against measurements, and an error of 10 kJ/mol changes one 8-fold at 300 °C. The methods share their entropies, whose error can be tenfold too, and isn't in the spread.", "200 °C": {"log10_of_the_rate_per_s": {"ωB97M-V": -14.5, "PBE0-D3(BJ)": -12.5, "r²SCAN-D4": -15.2, "ωB97M(2)": -18.8}, "spread_across_methods_in_powers_of_ten": 6.4, "in_ωB97M-V": {"set_by": "the products' parting", "ΔH_kJ_per_mol": 330, "log10_of_the_prefactor_of_exp(−ΔH/RT)_per_s": 22.0}}, "300 °C": {"log10_of_the_rate_per_s": {"ωB97M-V": -8.1, "PBE0-D3(BJ)": -6.4, "r²SCAN-D4": -8.7, "ωB97M(2)": -11.7}, "spread_across_methods_in_powers_of_ten": 5.2, "in_ωB97M-V": {"set_by": "the products' parting", "ΔH_kJ_per_mol": 329, "log10_of_the_prefactor_of_exp(−ΔH/RT)_per_s": 21.9}}, "400 °C": {"log10_of_the_rate_per_s": {"ωB97M-V": -3.6, "PBE0-D3(BJ)": -2.2, "r²SCAN-D4": -4.1, "ωB97M(2)": -6.7}, "spread_across_methods_in_powers_of_ten": 4.5, "in_ωB97M-V": {"set_by": "the products' parting", "ΔH_kJ_per_mol": 328, "log10_of_the_prefactor_of_exp(−ΔH/RT)_per_s": 21.9}}}, "species": [{"species": "Ni(triaz)2", "name": "bis(1,3-diisopropyltriazenido)nickel", "formula": "C12H28N6Ni", "spin": "singlet", "spins_tried": ["singlet", "triplet"], "electronic_energies_of_other_low_spins_over_this_one_kJ_per_mol": {"triplet": {"ωB97M-V": 15.0, "PBE0-D3(BJ)": 9.1, "r²SCAN-D4": 29.1, "ωB97M(2)": 77.0}}, "starts_relaxed": {"by the learned potential": 102, "by DFT, until clearly higher": 5}, "in_PBE0-D3(BJ)": {"bonds_to_the_centre": [{"ligand": "triaz", "count": 2, "binds": "by 2 of its 2 possible donor atoms", "distances_Å": {"Ni–N": [1.892, 1.924]}, "sum_of_those_bonds'_orders": 0.88, "ligand's_intrinsic_charge_e": -0.42}], "angles_degrees": {"N–Ni–N": [65, 112, 117, 177]}, "centre's_charge_e": {"intrinsic": 0.83, "Bader": 0.98}, "dipole_moment_D": 0.14, "highest_filled_level_eV": -5.78, "orbital_gap_eV": 4.74, "zero_point_energy_kJ_per_mol": 1077.4, "entropy_at_298_K_J_per_mol_K": 671, "strongest_harmonic_infrared_bands_[cm⁻¹,km/mol]": [[1386, 244], [1408, 427], [1415, 218], [3053, 97], [3134, 271]], "atoms_Å": "Ni 0.000 0.000 0.000; C -0.250 -3.352 -1.314; C 1.130 -2.743 -1.110; C 1.872 -3.396 0.043; N 1.026 -1.317 -0.890; N 1.283 -0.560 -1.900; N 0.949 0.635 -1.548; C 0.957 1.613 -2.618; C -0.437 1.773 -3.209; C 1.524 2.931 -2.125; H -0.179 -4.430 -1.469; H -0.742 -2.908 -2.180; H -0.880 -3.173 -0.440; H 1.711 -2.867 -2.030; H 2.862 -2.956 0.166; H 1.986 -4.467 -0.132; H 1.324 -3.264 0.979; H 1.619 1.205 -3.390; H -0.438 2.521 -4.004; H -0.787 0.827 -3.623; H -1.146 2.088 -2.441; H 0.886 3.365 -1.354; H 1.591 3.648 -2.946; H 2.520 2.792 -1.703; C 0.357 -1.665 3.340; C -0.869 -1.794 2.446; C -2.153 -1.895 3.253; N -0.932 -0.711 1.480; N -1.281 0.447 1.929; N -1.048 1.282 0.978; C -1.179 2.680 1.342; C -1.854 3.456 0.227; C 0.178 3.265 1.709; H 0.461 -2.538 3.987; H 1.265 -1.568 2.742; H 0.268 -0.776 3.969; H -0.766 -2.702 1.845; H -2.297 -1.000 3.859; H -3.016 -2.006 2.596; H -2.108 -2.758 3.919; H -1.819 2.698 2.231; H -2.010 4.494 0.526; H -1.240 3.457 -0.674; H -2.821 3.017 -0.021; H 0.605 2.735 2.561; H 0.087 4.322 1.968; H 0.874 3.175 0.873"}}, {"species": "Ni(triaz)", "name": "(1,3-diisopropyltriazenido)nickel", "formula": "C6H14N3Ni", "spin": "doublet", "⟨S²⟩_in_ωB97M-V": 0.769, "spins_tried": ["doublet", "quartet"], "starts_relaxed": {"by the learned potential": 38, "by DFT, until clearly higher": 5}, "in_PBE0-D3(BJ)": {"bonds_to_the_centre": [{"ligand": "triaz", "count": 1, "binds": "by 2 of its 2 possible donor atoms", "distances_Å": {"Ni–N": [1.958, 1.958]}, "sum_of_those_bonds'_orders": 0.86, "ligand's_intrinsic_charge_e": -0.47}], "angles_degrees": {"N–Ni–N": [65]}, "centre's_charge_e": {"intrinsic": 0.47, "Bader": 0.56}, "centre's_intrinsic_spin_population": 0.91, "dipole_moment_D": 1.78, "highest_filled_level_eV": -5.19, "orbital_gap_eV": 3.42, "zero_point_energy_kJ_per_mol": 534.9, "entropy_at_298_K_J_per_mol_K": 469, "strongest_harmonic_infrared_bands_[cm⁻¹,km/mol]": [[1403, 182], [1417, 584], [3042, 89], [3120, 129], [3133, 101]], "atoms_Å": "Ni 0.000 0.000 0.000; C 1.817 1.869 -2.877; C 0.781 0.778 -3.101; C 1.431 -0.515 -3.570; N 0.042 0.542 -1.881; N -1.222 0.760 -1.907; N -1.733 0.509 -0.756; C -3.158 0.699 -0.608; C -3.431 1.752 0.455; C -3.823 -0.624 -0.262; H 2.390 2.055 -3.787; H 2.515 1.572 -2.090; H 1.338 2.800 -2.570; H 0.062 1.113 -3.854; H 2.001 -0.355 -4.487; H 2.117 -0.893 -2.807; H 0.677 -1.281 -3.757; H -3.538 1.053 -1.572; H -3.013 1.438 1.415; H -4.505 1.904 0.586; H -2.976 2.705 0.182; H -4.901 -0.498 -0.138; H -3.647 -1.362 -1.045; H -3.419 -1.018 0.674"}}, {"species": "triaz", "name": "the neutral radical of the 1,3-diisopropyltriazenido ligand", "formula": "C6H14N3", "smiles": "CC(C)[N]N=NC(C)C", "spin": "doublet", "⟨S²⟩_in_ωB97M-V": 0.764}], "notes_on_the_results": {"doubts": ["In ωB97M-V the triplet of Ni(triaz)2 is only 15 kJ/mol higher, which is too little to be sure of its spin.", "The DFT code warned of Ni(triaz)2 in r²SCAN-D4 (unstable start), so that method's value is less sure."]}, "run_times": ["search over shapes, conformers and spins, with the learned potential OrbMol-v2, 3 runs (23 to 47 atoms): 96 to 1,058 s each on 4 vCPUs (AMD EPYC, Intel Xeon).", "PBE0-D3(BJ) relaxations and vibrations, in the DFT code (47 atoms): 4,092 s on 32 vCPUs (Intel Xeon).", "single points in four functionals, with PBE0's charges and bond orders, in the DFT code, 2 runs (47 atoms): 630 to 703 s each on 32 vCPUs (AMD EPYC).", "PBE0-D3(BJ) relaxations and vibrations, in the DFT code, 2 runs (23 to 24 atoms): 204 to 1,917 s each on 8 vCPUs (AMD EPYC).", "single points in four functionals, with PBE0's charges and bond orders, in the DFT code, 2 runs (23 to 24 atoms): 75 to 806 s each on 8 vCPUs (AMD EPYC).", "PBE0-D3(BJ) single points of the two unrelaxed fragments, in the DFT code (24 atoms): 36 s on 16 vCPUs (AMD EPYC)."]}